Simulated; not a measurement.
{"formula": "Y3Mg3Rh2Zn", "space_group": "P-62m", "property": "orbital make-up of the electronic states", "method": {"name": "r²SCAN, with Löwdin's projections of the states", "program": "our DFT code", "known_error": "In our tests on 61 crystals, our DFT code and VASP agreed within 0.05 eV on a centre and 1 point on a share nine times in ten, but another choice of orbitals often changes a share by 10 to 60% of itself, and typically moves a centre by 0.1 eV, or by 0.3 for an early metal's d and 0.7 for a metal's p."}, "notes": ["Our DFT code projects the states on free atoms' orbitals, made orthogonal by Löwdin's method, and our own script averages over energy, so counts and shares are approximate.", "A shell's centre is the mean energy of the middle 80% of its filled states, over all its element's atoms, and its marks are the means around their 10% and 90% points. Its count includes its share of the bonds, so a formally empty shell has one too.", "In our tests against measurement (in arXiv:1505.05245 and arXiv:2007.11150), r²SCAN put the d states of Zn and Cd 1.6 to 3.2 eV too high.", "Energies are from the Fermi level, and states are counted down to −12 eV, or −17 for Y 4d and Zn 3d. A shell may have gaps between its marks, so its centre is a mean and needn't be a level. Weight in a distant band can pull a mark far out, and the centre too.", "Densities of states are of both spins, and are converged to about 5%, except beside narrow peaks and in dips. Those at the Fermi level are averaged over about 0.1 eV, so beside a steep edge they take in its tail.", "The rest of the states lies in shells that aren't named, such as most elements' outer s, or in no orbital, as between the atoms. Most metals' empty p shells aren't projected on, so their neighbours' counts and shares take in part of that weight.", "The d shell of Y is wide enough to take in part of the neighbours' states, so its weight in the filled states and at the Fermi level can be too high."], "structure": {"cell": {"a": 7.369, "c": 4.041}, "sites": [["Y", "3f", 0.4195, 0, 0], ["Mg", "3g", 0.7516, 0, 0.5], ["Rh", "2d", "1/3", "2/3", 0.5], ["Zn", "1a", 0, 0, 0]], "relaxed_in": "r²SCAN", "starting_structure": "a calculated one from the Open Quantum Materials Database"}, "values": {"filled_shells": {"Y 4d": {"electrons_per_atom": 2.2, "centre_eV": -2.01, "lower_mark_eV": -3.6, "upper_mark_eV": -0.3}, "Rh 4d": {"electrons_per_atom": 8.6, "centre_eV": -2.27, "lower_mark_eV": -3.0, "upper_mark_eV": -1.4}, "Zn 3d": {"electrons_per_atom": 10.0, "centre_eV": -7.59, "lower_mark_eV": -7.7, "upper_mark_eV": -7.5}}, "states_at_the_fermi_level_per_eV_per_atom": 0.6, "mean_states_per_eV_per_atom_in_ranges_from_the_fermi_level": {"−1.5 to 0 eV": 0.54, "−0.3 to 0 eV": 0.58, "0 to 0.3 eV": 0.66, "0 to 1.5 eV": 0.61}, "shares_at_the_fermi_level_percent": {"Y 4d": 54, "Rh 4d": 11, "the rest": 35}, "states_at_the_fermi_level_per_eV_per_atom_of_its_element": {"Y 4d": 0.97, "Rh 4d": 0.29, "Zn 3d": 0.009}}, "ground_state": {"method": "r²SCAN", "program": "our DFT code", "energy_above_hull_meV_per_atom": 30, "magnetic_order": "none"}, "notes_on_the_results": {"notes": ["Within 1.5 eV of the Fermi level the density of states, per eV and atom and averaged over about 0.1 eV, is highest (0.92) at −1.20 eV. It stays above half of that from −1.43 to −0.98 eV. Within 1.5 eV of the Fermi level it is lowest (0.25) at −0.85 eV."]}, "run_times": {"this_property": ["Our DFT code, r²SCAN single point with density of states (9 atoms, 324 k-points, 1,936-point k-mesh for the density of states): 23 s on 16 vCPUs (AMD EPYC)."]}}